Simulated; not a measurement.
{"series": "CH3C(O)NC* + O* → CH2C(O)NC* + OH*, on the clean faces of conductors", "what_changes": "the face", "about": "These values are gathered from the members' own records, and the series may have further members that aren't given here. A pair of members is compared in the methods that have both. The methods disagree on it if two put it in opposite orders, each by more than any stated margin, and it's otherwise too close to tell if one is within that margin. Signs are counted likewise. A percentage is null where the mean size is within the margin. Agreement between methods doesn't show that they're right.", "quantities": [{"quantity": "the reaction's energy, in eV", "methods_and_checks": ["Plane-wave PAW DFT. rev-vdW-DF2 made the structures and vibrations, from starts that learned potentials proposed, and r²SCAN+rVV10, optB88-vdW and RPBE are single points on those structures. optB88-vdW is close kin to rev-vdW-DF2, so their agreement shows little, and RPBE has no dispersion, so it binds large fragments too weakly. A star marks what is adsorbed. Each fragment is alone in its cell on a clean face, where a film that grows is crowded and rough. Energies are electronic, with no zero-point energy unless they say so. Against 9 binding energies of H, O and small molecules on Ru, Rh and Ir, derived from measurements, the mean absolute error was 0.33 eV (29% of the mean size) in rev-vdW-DF2, 0.49 (43%) in r²SCAN+rVV10, 0.33 (29%) in optB88-vdW and 0.29 (25%) in RPBE. In rev-vdW-DF2, all of them were too strong. RPBE's error is mostly that of NH₃ and two alkanes, which it binds too weakly or not at all. In rev-vdW-DF2, 7 differences between them of over 0.2 eV (0.61 on average) were 25% off, and 100% had the right sign. So rev-vdW-DF2 missed our pass mark (0.2 eV and 25%, with differences under 50% off and 85% right in sign). Trends between faces are barely tested. No measured case had a halogen, a precursor or a large ligand, or was on Mo or a compound."], "members": [{"member": "Ni(111)", "rev-vdW-DF2": 0.93, "r²SCAN+rVV10": 0.59, "optB88-vdW": 1.0, "RPBE": 1.43}, {"member": "Ru(10-15)", "rev-vdW-DF2": 0.15, "r²SCAN+rVV10": 0.05, "optB88-vdW": 0.2, "RPBE": 0.25}], "agreement": {"margin": 0.05, "all methods but RPBE": {"on_each_member's_sign": {"agree": 1, "disagree": 0, "too_close_to_tell": 1}, "on_each_pair's_order": {"agree": 1, "disagree": 0}}, "all methods": {"on_each_member's_sign": {"agree": 1, "disagree": 0, "too_close_to_tell": 1}, "on_each_pair's_order": {"agree": 1, "disagree": 0}}, "r²SCAN+rVV10 against rev-vdW-DF2": {"on_each_member's_sign": {"agree": 1, "disagree": 0, "too_close_to_tell": 1}, "on_each_pair's_order": {"agree": 1, "disagree": 0}, "mean_difference": -0.22, "mean_absolute_difference_as_percent_of_the_mean_size": 40.7, "mean_absolute_difference_in_changes_between_members_as_percent_of_their_mean_size": 30.8}, "optB88-vdW against rev-vdW-DF2": {"on_each_member's_sign": {"agree": 2, "disagree": 0}, "on_each_pair's_order": {"agree": 1, "disagree": 0}, "mean_difference": 0.06, "mean_absolute_difference_as_percent_of_the_mean_size": 11.1, "mean_absolute_difference_in_changes_between_members_as_percent_of_their_mean_size": 2.6}, "RPBE against rev-vdW-DF2": {"on_each_member's_sign": {"agree": 2, "disagree": 0}, "on_each_pair's_order": {"agree": 1, "disagree": 0}, "mean_difference": 0.3, "mean_absolute_difference_as_percent_of_the_mean_size": 55.6, "mean_absolute_difference_in_changes_between_members_as_percent_of_their_mean_size": 51.3}}}, {"quantity": "the barrier, as the rise from the reactants to the highest of them, the top and the products, in eV", "methods_and_checks": ["Plane-wave PAW DFT. rev-vdW-DF2 made the structures and vibrations, from starts that learned potentials proposed, and r²SCAN+rVV10, optB88-vdW and RPBE are single points on those structures. optB88-vdW is close kin to rev-vdW-DF2, so their agreement shows little, and RPBE has no dispersion, so it binds large fragments too weakly. A star marks what is adsorbed. Each fragment is alone in its cell on a clean face, where a film that grows is crowded and rough. Energies are electronic, with no zero-point energy unless they say so. Against 15 barriers of small molecules on Ru, Rh, Ir and NiAl, derived from measurements (three are those of functionals that match molecular beams, one of them RPBE), the mean absolute error was 0.41 eV (46% of the mean size) in rev-vdW-DF2, 0.50 (55%) in r²SCAN+rVV10, 0.35 (39%) in optB88-vdW and 0.16 (18%) in RPBE. On average rev-vdW-DF2 put the 7 from the gas 0.56 eV (77%) too low, the 5 splittings on the surface 0.29 eV (31%) too low and the 3 recombinations 0.28 eV (22%) too high. In rev-vdW-DF2, 29 differences between them of over 0.2 eV (0.87 on average) were 58% off, and 86% had the right sign. So rev-vdW-DF2 missed our pass mark (0.2 eV and 25%, with differences under 50% off and 85% right in sign). RPBE met it. Trends between faces are barely tested. No measured case had a halogen, a precursor or a large ligand, or was on Mo or a silicide."], "members": [{"member": "Ni(111)", "rev-vdW-DF2": 1.25, "r²SCAN+rVV10": 1.13, "optB88-vdW": 1.26, "RPBE": 1.51}, {"member": "Ru(10-15)", "rev-vdW-DF2": 1.43, "r²SCAN+rVV10": 1.46, "optB88-vdW": 1.46, "RPBE": 1.64}], "agreement": {"margin": 0.05, "all methods but RPBE": {"on_each_member's_sign": {"agree": 2, "disagree": 0}, "on_each_pair's_order": {"agree": 1, "disagree": 0}}, "all methods": {"on_each_member's_sign": {"agree": 2, "disagree": 0}, "on_each_pair's_order": {"agree": 1, "disagree": 0}}, "r²SCAN+rVV10 against rev-vdW-DF2": {"on_each_member's_sign": {"agree": 2, "disagree": 0}, "on_each_pair's_order": {"agree": 1, "disagree": 0}, "mean_difference": -0.045, "mean_absolute_difference_as_percent_of_the_mean_size": 5.6, "mean_absolute_difference_in_changes_between_members_as_percent_of_their_mean_size": 83.3}, "optB88-vdW against rev-vdW-DF2": {"on_each_member's_sign": {"agree": 2, "disagree": 0}, "on_each_pair's_order": {"agree": 1, "disagree": 0}, "mean_difference": 0.02, "mean_absolute_difference_as_percent_of_the_mean_size": 1.5, "mean_absolute_difference_in_changes_between_members_as_percent_of_their_mean_size": 11.1}, "RPBE against rev-vdW-DF2": {"on_each_member's_sign": {"agree": 2, "disagree": 0}, "on_each_pair's_order": {"agree": 1, "disagree": 0}, "mean_difference": 0.235, "mean_absolute_difference_as_percent_of_the_mean_size": 17.5, "mean_absolute_difference_in_changes_between_members_as_percent_of_their_mean_size": 27.8}}}]}